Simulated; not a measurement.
{"series": "Responses to fields and strains: Hf0.5Zr0.5O2 with 4 X on cation sites and 2 anion vacancies, in a cell of 32 formula units, stress-free", "what_changes": "the element X", "about": "These values are gathered from the members' own records, and the series may have further members that aren't given here. A pair of members is compared in the methods that have both. The methods disagree on it if two put it in opposite orders, each by more than any stated margin, and it's otherwise too close to tell if one is within that margin. Signs are counted likewise. A percentage is null where the mean size is within the margin. Agreement between methods doesn't show that they're right.", "quantities": [{"quantity": "the polar phase's mean static permittivity", "methods_and_checks": ["DFT, for one domain at 0 K, from structures that the learned potential PET-MAD proposed. Each functional has its own relaxations. Against measurements, the static permittivity of stress-free cells in r²SCAN+rVV10 had errors of −31 to +145% (8 values) in HfO2 and its alloys and −11 to +27% (6 values) in ZrO2 and its alloys."], "members": [{"member": "Al", "note": "In r²SCAN+rVV10 the polar cell lies 25% of the way from the pure phase to the tetragonal phase, so its piezoelectric constants can be far from an undistorted one's. Of two searches for the stress-free polar phase, before any neutral vacancy was added, the less distorted cell was kept, which lay 25% of the way to another phase or variant. The other, at 27%, was 28 meV per formula unit lower in r²SCAN+rVV10. The polar phase's ions don't respond linearly to fields of ±1 MV/cm in r²SCAN+rVV10, so its linear values may hold only for much smaller ones. The polar phase's ions don't respond linearly to strains of ±0.5% in r²SCAN+rVV10, so its linear values may hold only for much smaller ones.", "r²SCAN+rVV10": 30.8, "PBEsol": 30.4}, {"member": "Y", "r²SCAN+rVV10": 24.2, "r²SCAN": 24.7, "PBEsol": 25.9, "LDA": 25.1, "HSE06": 24.2}, {"member": "La", "note": "In HSE06 the polar cell lies 29% of the way from the pure phase to the tetragonal phase, so its piezoelectric constants can be far from an undistorted one's.", "r²SCAN+rVV10": 27.1, "PBEsol": 27.9, "LDA": 27.1, "HSE06": 26.1}, {"member": "Gd", "r²SCAN+rVV10": 24.2, "r²SCAN": 24.8, "PBEsol": 25.8, "LDA": 24.7, "HSE06": 24.2}, {"member": "Ga", "note": "In r²SCAN and HSE06 the polar cell lies 25 to 27% of the way from the pure phase to the tetragonal phase, so its piezoelectric constants can be far from an undistorted one's.", "r²SCAN+rVV10": 24.0, "r²SCAN": 24.6, "PBEsol": 25.6, "LDA": 25.2, "HSE06": 24.1}, {"member": "Sc", "note": "In LDA the polar cell lies 30% of the way from the pure phase to the tetragonal phase, so its piezoelectric constants can be far from an undistorted one's.", "r²SCAN+rVV10": 28.8, "r²SCAN": 27.1, "PBEsol": 29.1, "LDA": 28.1, "HSE06": 25.4}, {"member": "B", "r²SCAN+rVV10": 22.1, "r²SCAN": 22.7, "PBEsol": 23.1, "LDA": 21.7}, {"member": "In", "note": "In LDA the polar cell lies 30% of the way from the pure phase to the tetragonal phase, so its piezoelectric constants can be far from an undistorted one's.", "r²SCAN+rVV10": 26.6, "r²SCAN": 26.4, "PBEsol": 27.4, "LDA": 28.9, "HSE06": 25.3}, {"member": "Nd", "r²SCAN+rVV10": 24.6, "r²SCAN": 25.2, "PBEsol": 26.2, "LDA": 24.8, "HSE06": 24.6}, {"member": "Sm", "note": "In every method the polar cell lies 40 to 43% of the way from the pure phase to the tetragonal phase, so its piezoelectric constants can be far from an undistorted one's.", "r²SCAN+rVV10": 27.5, "r²SCAN": 28.2, "PBEsol": 29.4, "LDA": 30.6, "HSE06": 27.0}, {"member": "Dy", "r²SCAN+rVV10": 24.1, "r²SCAN": 24.7, "PBEsol": 25.8, "LDA": 24.8, "HSE06": 24.1}, {"member": "Er", "r²SCAN+rVV10": 24.1, "r²SCAN": 24.6, "PBEsol": 25.7, "LDA": 24.9, "HSE06": 24.0}, {"member": "Yb", "r²SCAN+rVV10": 24.1, "r²SCAN": 24.6, "PBEsol": 25.7, "LDA": 25.0, "HSE06": 23.9}, {"member": "Lu", "r²SCAN+rVV10": 24.1, "r²SCAN": 24.7, "PBEsol": 25.8, "LDA": 24.9, "HSE06": 24.0}, {"member": "Sb", "r²SCAN+rVV10": 28.1, "r²SCAN": 32.6, "PBEsol": 28.4, "LDA": 26.1, "HSE06": 32.4}, {"member": "Bi", "r²SCAN+rVV10": 26.0, "r²SCAN": 26.9, "PBEsol": 27.5, "LDA": 25.7, "HSE06": 26.1}, {"member": "Cr", "r²SCAN+rVV10": 22.8, "r²SCAN": 23.6, "PBEsol": 24.2, "LDA": 23.1, "HSE06": 22.9}, {"member": "Fe", "r²SCAN+rVV10": 24.9, "r²SCAN": 25.4, "PBEsol": 27.2, "HSE06": 24.4}, {"member": "Pr", "r²SCAN+rVV10": 24.6, "r²SCAN": 25.3, "PBEsol": 26.3, "LDA": 25.0, "HSE06": 24.6}, {"member": "Eu", "r²SCAN+rVV10": 24.3, "r²SCAN": 24.9, "PBEsol": 25.9, "LDA": 24.7, "HSE06": 24.3}, {"member": "Tb", "r²SCAN+rVV10": 24.2, "r²SCAN": 24.8, "PBEsol": 25.8, "LDA": 24.8, "HSE06": 24.1}, {"member": "Ho", "r²SCAN+rVV10": 24.1, "r²SCAN": 24.7, "PBEsol": 25.7, "LDA": 24.9, "HSE06": 24.0}, {"member": "Tm", "r²SCAN+rVV10": 24.1, "r²SCAN": 24.6, "PBEsol": 25.7, "LDA": 24.9, "HSE06": 24.0}]}, {"quantity": "the polar phase's e33, in C/m²", "methods_and_checks": ["DFT, for one domain at 0 K, from structures that the learned potential PET-MAD proposed. Each functional has its own relaxations. Signs are for an axis along the polarisation, as counted from the fluorite structure. This quantity wasn't checked against measurements in HfO2 or ZrO2."], "members": [{"member": "Al", "note": "In r²SCAN+rVV10 the polar cell lies 25% of the way from the pure phase to the tetragonal phase, so its piezoelectric constants can be far from an undistorted one's. Of two searches for the stress-free polar phase, before any neutral vacancy was added, the less distorted cell was kept, which lay 25% of the way to another phase or variant. The other, at 27%, was 28 meV per formula unit lower in r²SCAN+rVV10. The polar phase's ions don't respond linearly to fields of ±1 MV/cm in r²SCAN+rVV10, so its linear values may hold only for much smaller ones. The polar phase's ions don't respond linearly to strains of ±0.5% in r²SCAN+rVV10, so its linear values may hold only for much smaller ones.", "PBEsol": -2.72}, {"member": "Y", "r²SCAN": -0.53, "PBEsol": -0.59, "LDA": -0.75, "HSE06": -0.42}, {"member": "La", "note": "In HSE06 the polar cell lies 29% of the way from the pure phase to the tetragonal phase, so its piezoelectric constants can be far from an undistorted one's.", "r²SCAN": -0.26, "PBEsol": -0.59, "HSE06": -0.57}, {"member": "Gd", "PBEsol": -0.72, "LDA": -0.92, "HSE06": -0.58}, {"member": "Ga", "note": "In r²SCAN and HSE06 the polar cell lies 25 to 27% of the way from the pure phase to the tetragonal phase, so its piezoelectric constants can be far from an undistorted one's.", "r²SCAN": -1.33, "LDA": -1.62, "HSE06": -1.33}, {"member": "Sc", "note": "In LDA the polar cell lies 30% of the way from the pure phase to the tetragonal phase, so its piezoelectric constants can be far from an undistorted one's.", "r²SCAN": -0.42, "PBEsol": -0.34, "LDA": -0.12, "HSE06": -0.46}, {"member": "B", "PBEsol": -0.92, "LDA": -0.91}, {"member": "In", "note": "In LDA the polar cell lies 30% of the way from the pure phase to the tetragonal phase, so its piezoelectric constants can be far from an undistorted one's.", "r²SCAN": -0.6, "PBEsol": -0.57, "LDA": -0.23, "HSE06": -0.79}, {"member": "Nd", "r²SCAN": -0.87, "PBEsol": -0.9, "LDA": -1.19, "HSE06": -0.82}, {"member": "Sm", "note": "In every method the polar cell lies 40 to 43% of the way from the pure phase to the tetragonal phase, so its piezoelectric constants can be far from an undistorted one's.", "r²SCAN": 0.06, "PBEsol": 0.3, "LDA": 0.92, "HSE06": 0.1}, {"member": "Dy", "r²SCAN": -0.59, "LDA": -0.83, "HSE06": -0.5}, {"member": "Er", "r²SCAN": -0.54, "PBEsol": -0.61, "HSE06": -0.44}, {"member": "Yb", "r²SCAN": -0.49, "PBEsol": -0.58, "LDA": -0.72, "HSE06": -0.39}, {"member": "Lu", "r²SCAN": -0.47, "PBEsol": -0.55, "HSE06": -0.38}, {"member": "Sb", "r²SCAN": -3.32, "PBEsol": -1.76, "LDA": -1.6, "HSE06": -3.02}, {"member": "Bi", "r²SCAN": -1.54, "PBEsol": -1.64, "HSE06": -1.51}, {"member": "Cr", "r²SCAN": -2.04, "PBEsol": -1.91, "LDA": -2.05}, {"member": "Fe", "r²SCAN": -1.42, "HSE06": -1.45}, {"member": "Pr", "r²SCAN": -0.94, "LDA": -1.27, "HSE06": -0.89}, {"member": "Eu", "PBEsol": -0.75, "LDA": -0.98, "HSE06": -0.63}, {"member": "Tb", "r²SCAN": -0.62, "PBEsol": -0.68, "LDA": -0.87, "HSE06": -0.54}, {"member": "Ho", "r²SCAN": -0.56, "PBEsol": -0.63, "HSE06": -0.47}, {"member": "Tm", "r²SCAN": -0.52, "PBEsol": -0.59, "HSE06": -0.42}]}, {"quantity": "the polar phase's d33 with its plane clamped, in pm/V", "methods_and_checks": ["DFT, for one domain at 0 K, from structures that the learned potential PET-MAD proposed. Each functional has its own relaxations. Signs are for an axis along the polarisation, as counted from the fluorite structure. This quantity wasn't checked against measurements in HfO2 or ZrO2."], "members": [{"member": "Al", "note": "In r²SCAN+rVV10 the polar cell lies 25% of the way from the pure phase to the tetragonal phase, so its piezoelectric constants can be far from an undistorted one's. Of two searches for the stress-free polar phase, before any neutral vacancy was added, the less distorted cell was kept, which lay 25% of the way to another phase or variant. The other, at 27%, was 28 meV per formula unit lower in r²SCAN+rVV10. The polar phase's softest strain has a modulus of 29 GPa in r²SCAN+rVV10 and 10 GPa in PBEsol, so the constants d that involve it are uncertain. The polar phase's ions don't respond linearly to fields of ±1 MV/cm in r²SCAN+rVV10, so its linear values may hold only for much smaller ones. The polar phase's ions don't respond linearly to strains of ±0.5% in r²SCAN+rVV10, so its linear values may hold only for much smaller ones.", "PBEsol": -8.03}, {"member": "Y", "r²SCAN": -1.22, "PBEsol": -1.41, "LDA": -1.76, "HSE06": -0.87}, {"member": "La", "note": "In HSE06 the polar cell lies 29% of the way from the pure phase to the tetragonal phase, so its piezoelectric constants can be far from an undistorted one's.", "r²SCAN": -0.56, "PBEsol": -1.66, "LDA": -2.02, "HSE06": -1.58}, {"member": "Gd", "r²SCAN": -1.6, "LDA": -2.3, "HSE06": -1.32}, {"member": "Ga", "note": "In r²SCAN and HSE06 the polar cell lies 25 to 27% of the way from the pure phase to the tetragonal phase, so its piezoelectric constants can be far from an undistorted one's.", "r²SCAN": -3.6, "PBEsol": -3.86, "LDA": -4.24, "HSE06": -3.57}, {"member": "Sc", "note": "In LDA the polar cell lies 30% of the way from the pure phase to the tetragonal phase, so its piezoelectric constants can be far from an undistorted one's.", "r²SCAN": -0.98, "LDA": -0.26}, {"member": "B", "r²SCAN": -2.95, "PBEsol": -2.84, "LDA": -2.62}, {"member": "In", "note": "In LDA the polar cell lies 30% of the way from the pure phase to the tetragonal phase, so its piezoelectric constants can be far from an undistorted one's.", "r²SCAN": -1.54, "PBEsol": -1.5, "LDA": -0.64, "HSE06": -2.04}, {"member": "Nd", "r²SCAN": -2.25, "PBEsol": -2.36, "LDA": -3.17}, {"member": "Sm", "note": "In every method the polar cell lies 40 to 43% of the way from the pure phase to the tetragonal phase, so its piezoelectric constants can be far from an undistorted one's.", "r²SCAN": 0.15, "PBEsol": 0.82, "LDA": 2.72, "HSE06": 0.25}, {"member": "Dy", "PBEsol": -1.58, "LDA": -2.01}, {"member": "Er", "r²SCAN": -1.23, "PBEsol": -1.45, "LDA": -1.79, "HSE06": -0.92}, {"member": "Yb", "r²SCAN": -1.12, "LDA": -1.65, "HSE06": -0.81}, {"member": "Lu", "r²SCAN": -1.07, "PBEsol": -1.33, "HSE06": -0.77}, {"member": "Sb", "note": "Its own record lists a doubt. The polar phase's softest strain has a modulus of 50 GPa in r²SCAN+rVV10, 26 GPa in r²SCAN, 47 GPa in PBEsol, 67 GPa in LDA and 34 GPa in HSE06, so the constants d that involve it are uncertain.", "r²SCAN": -18.63, "PBEsol": -6.4, "LDA": -4.92, "HSE06": -12.58}, {"member": "Bi", "r²SCAN": -5.14, "PBEsol": -6.37, "LDA": -5.29, "HSE06": -4.79}, {"member": "Cr", "r²SCAN": -5.97, "PBEsol": -5.72, "LDA": -5.87, "HSE06": -6.07}, {"member": "Fe", "r²SCAN": -3.93, "PBEsol": -4.1, "HSE06": -3.92}, {"member": "Pr", "r²SCAN": -2.48, "PBEsol": -2.55, "LDA": -3.45, "HSE06": -2.32}, {"member": "Eu", "r²SCAN": -1.73, "PBEsol": -1.89, "LDA": -2.49, "HSE06": -1.47}, {"member": "Tb", "r²SCAN": -1.47, "PBEsol": -1.67, "LDA": -2.14, "HSE06": -1.2}, {"member": "Ho", "r²SCAN": -1.29, "PBEsol": -1.52, "LDA": -1.89, "HSE06": -1.0}, {"member": "Tm", "r²SCAN": -1.18, "PBEsol": -1.41, "LDA": -1.72, "HSE06": -0.86}]}, {"quantity": "the tetragonal phase's mean static permittivity", "methods_and_checks": ["DFT, for one domain at 0 K, from structures that the learned potential PET-MAD proposed. Each functional has its own relaxations. Against measurements, the static permittivity of stress-free cells in r²SCAN+rVV10 had errors of −31 to +145% (8 values) in HfO2 and its alloys and −11 to +27% (6 values) in ZrO2 and its alloys."], "members": [{"member": "Al", "note": "In every method the tetragonal cell has distorted with the cell's own period, and only 38% of the Hf and Zr that could have eight bonds keep them. That can halve its permittivity.", "r²SCAN+rVV10": 24.6, "r²SCAN": 25.7, "PBEsol": 26.2, "LDA": 24.3, "HSE06": 25.4}, {"member": "Y", "note": "In r²SCAN, PBEsol and HSE06 the tetragonal cell has distorted with the cell's own period, and only 71 to 76% of the Hf and Zr that could have eight bonds keep them. That can halve its permittivity.", "r²SCAN+rVV10": 32.8, "r²SCAN": 37.4, "PBEsol": 35.4, "LDA": 31.0, "HSE06": 33.9}, {"member": "La", "note": "In every method the tetragonal cell has distorted with the cell's own period, and only 43 to 48% of the Hf and Zr that could have eight bonds keep them. That can halve its permittivity.", "r²SCAN+rVV10": 32.9, "r²SCAN": 39.9, "PBEsol": 36.3, "LDA": 32.9, "HSE06": 40.7}, {"member": "Gd", "note": "In r²SCAN+rVV10 it's nearer to the cubic phase than to the tetragonal one. In every method the tetragonal cell has distorted with the cell's own period, and only 62% of the Hf and Zr that could have eight bonds keep them. That can halve its permittivity.", "r²SCAN+rVV10": 30.0, "r²SCAN": 33.1, "PBEsol": 32.3, "LDA": 28.4, "HSE06": 30.3}, {"member": "Ga", "note": "In every method the tetragonal cell has distorted with the cell's own period, and only 38 to 48% of the Hf and Zr that could have eight bonds keep them. That can halve its permittivity.", "r²SCAN+rVV10": 29.8, "r²SCAN": 27.9, "PBEsol": 30.4, "LDA": 27.7, "HSE06": 26.5}, {"member": "Sc", "note": "In r²SCAN the tetragonal cell has distorted with the cell's own period, and only 67% of the Hf and Zr that could have eight bonds keep them. That can halve its permittivity. The other methods are in a less distorted form.", "r²SCAN+rVV10": 41.0, "r²SCAN": 32.6, "PBEsol": 44.0, "LDA": 35.8, "HSE06": 47.8}, {"member": "B", "note": "In every method the tetragonal cell has distorted with the cell's own period, and only 14 to 29% of the Hf and Zr that could have eight bonds keep them. That can halve its permittivity. In r²SCAN+rVV10 the tetragonal cell would deform if it were wholly free, so its permittivity is only that of a held cell. The other methods weren't tested for that.", "LDA": 27.6}, {"member": "In", "note": "In r²SCAN and HSE06 the tetragonal cell has distorted with the cell's own period, and only 38 to 43% of the Hf and Zr that could have eight bonds keep them. That can halve its permittivity. The other methods are in a less distorted form. In r²SCAN+rVV10 the tetragonal cell would deform if it were wholly free, so its permittivity is only that of a held cell. The other methods weren't tested for that. The tetragonal phase's ions don't respond linearly to fields of ±1 MV/cm in r²SCAN+rVV10, so its linear values may hold only for much smaller ones.", "PBEsol": 60.2, "LDA": 42.3, "HSE06": 29.9}, {"member": "Nd", "note": "In r²SCAN+rVV10, r²SCAN and PBEsol the tetragonal cell has distorted with the cell's own period, and only 67 to 76% of the Hf and Zr that could have eight bonds keep them. That can halve its permittivity.", "r²SCAN+rVV10": 36.1, "r²SCAN": 45.8, "PBEsol": 38.4, "LDA": 33.6, "HSE06": 42.3}, {"member": "Sm", "note": "In r²SCAN+rVV10 it's nearer to the cubic phase than to the tetragonal one. In every method the tetragonal cell has distorted with the cell's own period, and only 62% of the Hf and Zr that could have eight bonds keep them. That can halve its permittivity.", "r²SCAN+rVV10": 30.3, "r²SCAN": 33.3, "PBEsol": 32.7, "LDA": 28.7, "HSE06": 30.0}, {"member": "Dy", "note": "In r²SCAN+rVV10 it's nearer to the cubic phase than to the tetragonal one. In every method the tetragonal cell has distorted with the cell's own period, and only 62% of the Hf and Zr that could have eight bonds keep them. That can halve its permittivity.", "r²SCAN+rVV10": 29.7, "r²SCAN": 34.1, "PBEsol": 31.8, "LDA": 28.1, "HSE06": 30.2}, {"member": "Er", "note": "In HSE06 the tetragonal cell has distorted with the cell's own period, and only 76% of the Hf and Zr that could have eight bonds keep them. That can halve its permittivity.", "r²SCAN+rVV10": 30.9, "r²SCAN": 32.6, "PBEsol": 33.0, "LDA": 30.5, "HSE06": 31.6}, {"member": "Yb", "note": "In r²SCAN+rVV10, r²SCAN, PBEsol and HSE06 the tetragonal cell has distorted with the cell's own period, and only 67 to 76% of the Hf and Zr that could have eight bonds keep them. That can halve its permittivity.", "r²SCAN+rVV10": 31.8, "r²SCAN": 34.4, "PBEsol": 33.7, "LDA": 30.6, "HSE06": 31.8}, {"member": "Lu", "note": "In PBEsol the tetragonal cell has distorted with the cell's own period, and only 76% of the Hf and Zr that could have eight bonds keep them. That can halve its permittivity.", "r²SCAN+rVV10": 30.8, "r²SCAN": 32.6, "PBEsol": 33.1, "LDA": 30.6, "HSE06": 31.1}, {"member": "Sb", "note": "In every method the tetragonal cell has distorted with the cell's own period, and only 33 to 62% of the Hf and Zr that could have eight bonds keep them. That can halve its permittivity.", "r²SCAN+rVV10": 32.2, "r²SCAN": 32.7, "PBEsol": 34.8, "LDA": 40.0, "HSE06": 32.2}, {"member": "Bi", "note": "In every method the tetragonal cell has distorted with the cell's own period, and only 48 to 62% of the Hf and Zr that could have eight bonds keep them. That can halve its permittivity.", "r²SCAN+rVV10": 37.3, "r²SCAN": 37.0, "PBEsol": 39.1, "LDA": 37.7, "HSE06": 35.9}, {"member": "Cr", "note": "In every method the tetragonal cell has distorted with the cell's own period, and only 48 to 57% of the Hf and Zr that could have eight bonds keep them. That can halve its permittivity.", "r²SCAN+rVV10": 29.8, "LDA": 27.5, "HSE06": 29.9}, {"member": "Fe", "note": "In every method the tetragonal cell has distorted with the cell's own period, and only 38% of the Hf and Zr that could have eight bonds keep them. That can halve its permittivity. In LDA the tetragonal phase's gap is under 0.6 eV, where a functional's error in the gap can weigh heavily on the responses.", "r²SCAN+rVV10": 26.2, "r²SCAN": 27.5, "PBEsol": 28.4, "LDA": 26.9, "HSE06": 27.0}, {"member": "Pr", "note": "In r²SCAN+rVV10, r²SCAN and PBEsol the tetragonal cell has distorted with the cell's own period, and only 52 to 76% of the Hf and Zr that could have eight bonds keep them. That can halve its permittivity. The tetragonal phase's atoms moved further after its cell was relaxed, which leaves a stress of 0.6 GPa in r²SCAN.", "r²SCAN+rVV10": 36.8, "r²SCAN": 33.2, "PBEsol": 39.3, "LDA": 34.1, "HSE06": 49.2}, {"member": "Eu", "note": "In r²SCAN+rVV10 it's nearer to the cubic phase than to the tetragonal one. In every method the tetragonal cell has distorted with the cell's own period, and only 62% of the Hf and Zr that could have eight bonds keep them. That can halve its permittivity.", "r²SCAN+rVV10": 30.3, "r²SCAN": 33.4, "PBEsol": 32.6, "LDA": 28.6, "HSE06": 30.2}, {"member": "Tb", "note": "In r²SCAN+rVV10 it's nearer to the cubic phase than to the tetragonal one. In every method the tetragonal cell has distorted with the cell's own period, and only 62% of the Hf and Zr that could have eight bonds keep them. That can halve its permittivity.", "r²SCAN+rVV10": 29.8, "r²SCAN": 33.5, "PBEsol": 32.0, "LDA": 28.2, "HSE06": 30.2}, {"member": "Ho", "note": "In r²SCAN, PBEsol and HSE06 the tetragonal cell has distorted with the cell's own period, and only 67 to 76% of the Hf and Zr that could have eight bonds keep them. That can halve its permittivity.", "r²SCAN+rVV10": 32.9, "r²SCAN": 38.7, "PBEsol": 35.5, "LDA": 31.1, "HSE06": 33.6}, {"member": "Tm", "note": "In r²SCAN+rVV10, r²SCAN, PBEsol and HSE06 the tetragonal cell has distorted with the cell's own period, and only 76% of the Hf and Zr that could have eight bonds keep them. That can halve its permittivity.", "r²SCAN+rVV10": 32.0, "r²SCAN": 40.8, "PBEsol": 33.7, "LDA": 30.7, "HSE06": 31.8}]}, {"quantity": "the monoclinic phase's mean static permittivity", "methods_and_checks": ["DFT, for one domain at 0 K, from structures that the learned potential PET-MAD proposed. Each functional has its own relaxations. Against measurements, the static permittivity of stress-free cells in r²SCAN+rVV10 had errors of −31 to +145% (8 values) in HfO2 and its alloys and −11 to +27% (6 values) in ZrO2 and its alloys."], "members": [{"member": "Al", "r²SCAN+rVV10": 18.3, "r²SCAN": 18.9, "PBEsol": 19.0, "LDA": 18.0, "HSE06": 17.9}, {"member": "Y", "r²SCAN+rVV10": 18.1, "r²SCAN": 18.5, "PBEsol": 19.0, "LDA": 18.0, "HSE06": 17.8}, {"member": "La", "r²SCAN+rVV10": 19.7, "r²SCAN": 20.2, "PBEsol": 20.5, "LDA": 19.4, "HSE06": 19.5}, {"member": "Gd", "r²SCAN+rVV10": 18.4, "r²SCAN": 18.9, "PBEsol": 19.3, "LDA": 18.3, "HSE06": 18.2}, {"member": "Ga", "r²SCAN+rVV10": 17.8, "r²SCAN": 18.3, "PBEsol": 18.8, "LDA": 17.8, "HSE06": 17.8}, {"member": "Sc", "r²SCAN+rVV10": 17.8, "r²SCAN": 18.2, "PBEsol": 18.8, "LDA": 17.8, "HSE06": 17.6}, {"member": "B", "r²SCAN+rVV10": 16.3, "r²SCAN": 16.8, "PBEsol": 17.2, "LDA": 16.2, "HSE06": 16.2}, {"member": "In", "r²SCAN+rVV10": 17.7, "r²SCAN": 18.0, "PBEsol": 18.6, "LDA": 17.7, "HSE06": 17.5}, {"member": "Nd", "r²SCAN+rVV10": 18.9, "r²SCAN": 19.4, "PBEsol": 19.8, "LDA": 18.6, "HSE06": 18.7}, {"member": "Sm", "r²SCAN+rVV10": 18.6, "r²SCAN": 19.1, "PBEsol": 19.5, "LDA": 18.4, "HSE06": 18.4}, {"member": "Dy", "r²SCAN+rVV10": 18.2, "r²SCAN": 18.7, "PBEsol": 19.1, "LDA": 18.1, "HSE06": 18.0}, {"member": "Er", "r²SCAN+rVV10": 18.1, "r²SCAN": 18.5, "PBEsol": 18.9, "LDA": 18.0, "HSE06": 17.8}, {"member": "Yb", "r²SCAN+rVV10": 17.5, "r²SCAN": 17.9, "PBEsol": 18.4, "LDA": 17.4, "HSE06": 17.3}, {"member": "Lu", "r²SCAN+rVV10": 17.4, "r²SCAN": 17.9, "PBEsol": 18.4, "LDA": 17.4, "HSE06": 17.3}, {"member": "Sb", "r²SCAN+rVV10": 21.3, "r²SCAN": 22.1, "PBEsol": 22.5, "LDA": 20.8, "HSE06": 22.1}, {"member": "Bi", "r²SCAN+rVV10": 21.1, "r²SCAN": 21.4, "PBEsol": 21.5, "LDA": 20.3, "HSE06": 20.7}, {"member": "Cr", "r²SCAN+rVV10": 17.7, "r²SCAN": 18.1, "PBEsol": 18.9, "LDA": 18.0, "HSE06": 17.4}, {"member": "Fe", "note": "Its own record lists a doubt. In LDA the monoclinic phase's gap is under 0.6 eV, where a functional's error in the gap can weigh heavily on the responses.", "r²SCAN+rVV10": 18.9, "r²SCAN": 19.3, "PBEsol": 20.4, "LDA": 19.5, "HSE06": 18.3}, {"member": "Pr", "r²SCAN+rVV10": 19.1, "r²SCAN": 19.6, "PBEsol": 19.9, "LDA": 18.8, "HSE06": 18.9}, {"member": "Eu", "r²SCAN+rVV10": 18.5, "r²SCAN": 19.0, "PBEsol": 19.4, "LDA": 18.4, "HSE06": 18.3}, {"member": "Tb", "r²SCAN+rVV10": 18.3, "r²SCAN": 18.8, "PBEsol": 19.2, "LDA": 18.2, "HSE06": 18.1}, {"member": "Ho", "r²SCAN+rVV10": 18.1, "r²SCAN": 18.6, "PBEsol": 19.0, "LDA": 18.0, "HSE06": 17.9}, {"member": "Tm", "r²SCAN+rVV10": 18.0, "r²SCAN": 18.4, "PBEsol": 18.8, "LDA": 17.9, "HSE06": 17.7}], "agreement": {"margin": 0.2, "all methods": {"on_each_member's_sign": {"agree": 23, "disagree": 0}, "on_each_pair's_order": {"agree": 182, "disagree": 2, "too_close_to_tell": 69}}, "r²SCAN against r²SCAN+rVV10": {"on_each_member's_sign": {"agree": 23, "disagree": 0}, "on_each_pair's_order": {"agree": 205, "disagree": 0, "too_close_to_tell": 48}, "mean_difference": 0.47, "mean_absolute_difference_as_percent_of_the_mean_size": 2.5, "mean_absolute_difference_in_changes_between_members_as_percent_of_their_mean_size": 8.7}, "PBEsol against r²SCAN+rVV10": {"on_each_member's_sign": {"agree": 23, "disagree": 0}, "on_each_pair's_order": {"agree": 193, "disagree": 0, "too_close_to_tell": 60}, "mean_difference": 0.917, "mean_absolute_difference_as_percent_of_the_mean_size": 5.0, "mean_absolute_difference_in_changes_between_members_as_percent_of_their_mean_size": 17.1}, "LDA against r²SCAN+rVV10": {"on_each_member's_sign": {"agree": 23, "disagree": 0}, "on_each_pair's_order": {"agree": 190, "disagree": 0, "too_close_to_tell": 63}, "mean_difference": -0.122, "mean_absolute_difference_as_percent_of_the_mean_size": 1.1, "mean_absolute_difference_in_changes_between_members_as_percent_of_their_mean_size": 22.6}, "HSE06 against r²SCAN+rVV10": {"on_each_member's_sign": {"agree": 23, "disagree": 0}, "on_each_pair's_order": {"agree": 196, "disagree": 0, "too_close_to_tell": 57}, "mean_difference": -0.191, "mean_absolute_difference_in_changes_between_members_as_percent_of_their_mean_size": 17.5}}}]}